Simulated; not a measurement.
{"formula": "EuBe13", "space_group": "Fm-3c", "property": "magnetic ground state among collinear orders", "method": {"name": "r²SCAN", "program": "dft", "known_error": "On compounds whose moments are Eu's in our tests, it told rightly whether a magnet has a net moment or is an antiferromagnet in 40 of 65, gave a net moment to 25 of the 51 antiferromagnets, and gave moments to all 6 that have no magnetic order. Its competing phases and elements may have used one too. Put on one zero, their energies agreed within 0.13 meV per atom in nine of ten, but about one magnetic run in fifty ended in another state."}, "notes": ["The moments are spins alone, and a site's is that within a sphere whose radius is about 0.4 of its atom's shortest bond.", "The polarisation is averaged over about 0.1 eV.", "Eu's filled 4f levels lie too high, and can add states of one spin at the Fermi level, so the polarisation may be far too large.", "r²SCAN puts Eu's filled 4f levels too high, which narrows the gap of a compound of divalent Eu or closes it, and its volume can be 5% too small. It also binds trivalent Eu too weakly, by about 0.6 eV for each Eu atom beyond its usual error, in our test against measurement.", "r²SCAN can choose the wrong magnetic order in a metal."], "caution": "Some of these results are doubtful; see the notes after them.", "structure": {"cell": {"a": 10.291}, "sites": [["Eu", "8a", 0.25, 0.25, 0.25], ["Be", "8b", 0, 0, 0], ["Be", "96i", 0, 0.1125, 0.1761]], "relaxed_in": "r²SCAN", "starting_structure": "a calculated one from the Materials Project"}, "values": {"magnetic_order": "ferromagnetic", "kind_of_order_is_decided_in_this_method": true, "net_moment_μB_per_formula_unit": 7.03, "magnetisation_T": 0.6, "site_moments_μB": {"Eu": 6.62}, "spin_polarisation_at_fermi_level_percent": 57, "list_of_orders": [{"order": "parallel spins", "energy_meV_per_magnetic_atom": 0}, {"order": "spins opposed in half of the Eu–Eu pairs at 5.15 Å", "energy_meV_per_magnetic_atom": 13.8}, {"order": "spins opposed in 1/6 of the Eu–Eu pairs at 5.15 Å", "energy_meV_per_magnetic_atom": 14.3}, {"order": "spins opposed in all of the Eu–Eu pairs at 5.15 Å", "energy_meV_per_magnetic_atom": 15.7}]}, "measured": ["Measurements find no magnetic order, down to 2 K, by magnetic susceptibility and heat capacity, on a single crystal (Hidaka et al., arXiv:1901.06120, 2019)."], "ground_state": {"method": "r²SCAN", "program": "dft", "energy_above_hull_meV_per_atom": 0}, "notes_on_the_results": {"notes": ["By their coarse meshes of k-points, the list's energies can be several meV off.", "This is the lowest state found from six collinear starts. The list's distances and energies, per Eu, are from rougher runs with fewer k-points, on the structure relaxed from parallel spins. With the full k-points, and relaxed only where that promised a gain, the best other state lies 8.5 meV per Eu higher. The list leaves out further states, from +17.5 up."]}}